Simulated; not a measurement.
{"formula": "CaAg2SiS4", "space_group": "I222", "property": "spin–orbit splittings at the band edges", "method": {"name": "r²SCAN with spin–orbit coupling", "program": "dft", "known_error": "In our tests on 11 semiconductors with no atom heavier than tellurium, r²SCAN's split-off energies were typically 5% under the measured ones (in Carrier and Wei, arXiv:cond-mat/0403409), while its gaps are usually too narrow, and its spin splittings have had only one test against measurement (Sakano et al., arXiv:1205.3005)."}, "notes": ["The bands, and so the gap, were made self-consistent with spin–orbit coupling, with no atom moved.", "Coordinates of k are in the reciprocal axes of the conventional cell.", "The remaining notes are on the crystal's structure and ground state.", "r²SCAN puts Cu's and Ag's filled d levels too high, so such a compound's gap is typically 0.6 to 1.1 eV too narrow, and can close."], "values": {"r²SCAN_gap_without_the_coupling_eV": 0.92, "r²SCAN_gap_with_the_coupling_eV": 0.91, "valence_top_at": "zone-boundary point k = (0, 1, 0)", "conduction_bottom_at": "Γ", "valence_spin_splitting_meV": 0, "valence_spin_splitting_coefficient_α_eV_Å": "under 0.05", "conduction_spin_splitting_meV": 0, "conduction_spin_splitting_coefficient_α_eV_Å": "under 0.05"}, "structure": {"cell": {"a": 6.815, "b": 7.096, "c": 7.027}, "sites": [["Ag", "4g", 0, 0.2876, 0], ["Ca", "2b", 0.5, 0, 0], ["Si", "2c", 0, 0, 0.5], ["S", "8k", 0.1801, 0.1734, 0.3242]], "relaxed_in": "r²SCAN", "starting_structure": "a calculated one, made by putting other elements into a structure from the Materials Project or the Crystallography Open Database and relaxing it with the learned potential PET-OMat"}, "ground_state": {"method": "r²SCAN", "program": "dft", "energy_above_hull_meV_per_atom": 32, "magnetic_order": "none"}, "notes_on_the_results": {"notes": ["Without the coupling, neither edge is a threefold level that lies clear of the other bands, so no split-off energy is given.", "Spins at the valence edge: the band's two branches lie within 1 meV of each other. Near the zone-boundary point k = (0, 1, 0) they have no splitting that is linear in k, or one with a coefficient under 0.05 eV Å. The fit gives about 0.037, which is too small to be resolved here.", "Spins at the conduction edge: the band's two branches lie within 1 meV of each other. Near Γ they have no splitting that is linear in k, or one with a coefficient under 0.05 eV Å. The fit gives about 0.017, which is too small to be resolved here."]}, "run_times": {"this_property": ["r²SCAN+SOC single point with band energies (8 atoms, 108 k-points, with a search for the band edges over many further k-points): 39 s on 16 vCPUs (AMD EPYC)."]}}